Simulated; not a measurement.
{"formula": "K2MgHF3", "space_group": "Immm", "property": "refractive index and optical absorption", "method": {"name": "r²SCAN by independent particles, moved to HSE06's gap, without excitons, local fields, phonons or spin–orbit coupling", "program": "dft", "known_error": "In our tests on 54 crystals with direct gaps over 1.2 eV, it missed the refractive index measured below the gap by 3% on average, while Abbe numbers were about a quarter too high, and absorption near the edge was often only half the measured."}, "notes": ["The onsets rest on HSE06's gap, which is too narrow in such halides, and leave out excitons, which lower a real edge and so take back part of that error. In our tests on five, that gap lay from 1.5 eV under the measured edge of absorption to 0.3 above it.", "Coordinates of k are in the reciprocal axes of the conventional cell.", "The remaining notes are on the crystal's structure and ground state.", "The gap in r²SCAN is typically 20 to 30% too narrow, by our tests."], "structure": {"cell": {"a": 3.893, "b": 3.985, "c": 13.212}, "sites": [["K", "4i", 0, 0, 0.3515], ["Mg", "2a", 0, 0, 0], ["H", "2b", 0, 0.5, 0.5], ["F", "2d", 0.5, 0, 0.5], ["F", "4i", 0, 0, 0.1518]], "relaxed_in": "r²SCAN", "starting_structure": "a calculated one from the Alexandria database"}, "values": {"refractive_index_at_long_wavelengths": 1.46, "electronic_permittivity": 2.12, "refractive_index_at_589_nm": 1.46, "refractive_index_at_589_nm_by_polarisation": {"along a": 1.47, "along b": 1.46, "along c": 1.46}, "birefringence_at_long_wavelengths": 0.011, "birefringence_at_589_nm": 0.012, "abbe_number": 70, "onset_of_direct_absorption_at_1_per_μm_eV": 7.2, "onset_above_band_gap_eV": 0.86, "onset_of_direct_absorption_at_10_per_μm_eV": 7.82, "direct_absorption_at_589_nm_per_μm": 0, "efficiency_of_an_ideal_solar_cell_0.5_μm_thick_by_direct_absorption_percent": 0.0}, "ground_state": {"method": "r²SCAN", "program": "dft", "energy_above_hull_meV_per_atom": 17, "magnetic_order": "none"}, "notes_on_the_results": {"notes": ["Every transition is moved up by 0.89 eV, which makes the least direct gap 7.20 eV, as in HSE06. The band gap in HSE06 is 6.34 eV, and without phonons nothing is absorbed between the two.", "The transition across r²SCAN's least direct gap, at the zone-boundary point k = (0, 0, 1), is allowed: its Kane energy 2|p|²/m is 1.75 eV, as a mean over polarisations (0.00 along a, 0.00 along b and 5.2 along c).", "Some polarisation reaches 1 per μm at 7.20 eV, and at 7.65 eV all of them do, a spread of 0.45 eV. By axis, it is first reached at 7.58 eV along a, 7.65 eV along b and 7.20 eV along c.", "Up to 14 eV, the mean ε₂, smoothed by 0.1 eV, has 5 peaks, of which the lowest in energy and the most prominent are 1.2 at 8.1 eV, 3.0 at 10.1 eV, 1.5 at 11.7 eV and 1.5 at 12.6 eV."]}, "run_times": {"this_property": ["HSE06 single point with band energies (7 atoms, 64 k-points, bands at 2 k-points): 7 s on 16 vCPUs (Intel Xeon).", "r²SCAN single point with independent-particle optics (7 atoms, 147 k-points, 49 bands, k·p interpolation between the k-points): 17 s on 4 vCPUs (Intel Xeon).", "r²SCAN single point with independent-particle optics (7 atoms, 147 k-points, 1 k-point for the optics, 16 empty bands): 8 s on 4 vCPUs (Intel Xeon).", "Together these used 3.5 vCPU-minutes."]}}